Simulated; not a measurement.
{"series": "Responses to fields and strains: AlN with 2 X on cation sites and 2 Sn on cation sites, in a cell of 48 formula units, stress-free", "what_changes": "the element X", "about": "These values are gathered from the members' own records, and the series may have further members that aren't given here. A pair of members is compared in the methods that have both. The methods disagree on it if two put it in opposite orders, each by more than any stated margin, and it's otherwise too close to tell if one is within that margin. Signs are counted likewise. A percentage is null where the mean size is within the margin. Agreement between methods doesn't show that they're right.", "quantities": [{"quantity": "the wurtzite phase's static permittivity along c", "methods_and_checks": ["DFT, for one domain at 0 K, from structures that the learned potential PET-MAD proposed. Each functional has its own relaxations. Against measurements, the static permittivity of stress-free cells in r²SCAN+rVV10 had errors of −35 to +15% (9 values) in AlN and its alloys."], "members": [{"member": "Be", "r²SCAN+rVV10": 9.52, "r²SCAN": 9.55, "PBEsol": 10.18, "LDA": 9.9, "HSE06": 9.48}, {"member": "Mg", "r²SCAN+rVV10": 9.41, "r²SCAN": 9.44, "PBEsol": 10.09, "LDA": 9.81, "HSE06": 9.38}, {"member": "Ca", "r²SCAN+rVV10": 9.72, "r²SCAN": 9.74, "PBEsol": 10.4, "LDA": 10.12, "HSE06": 9.66}, {"member": "Sr", "r²SCAN+rVV10": 10.52, "r²SCAN": 10.56, "PBEsol": 11.13, "LDA": 10.87, "HSE06": 10.41}, {"member": "Zn", "r²SCAN+rVV10": 9.5, "r²SCAN": 9.53, "PBEsol": 10.18, "LDA": 9.9, "HSE06": 9.47}], "agreement": {"margin": 0.05, "all methods": {"on_each_member's_sign": {"agree": 5, "disagree": 0}, "on_each_pair's_order": {"agree": 9, "disagree": 0, "too_close_to_tell": 1}}, "r²SCAN against r²SCAN+rVV10": {"on_each_member's_sign": {"agree": 5, "disagree": 0}, "on_each_pair's_order": {"agree": 9, "disagree": 0, "too_close_to_tell": 1}, "mean_difference": 0.03, "mean_absolute_difference_as_percent_of_the_mean_size": 0.3, "mean_absolute_difference_in_changes_between_members_as_percent_of_their_mean_size": 1.6}, "PBEsol against r²SCAN+rVV10": {"on_each_member's_sign": {"agree": 5, "disagree": 0}, "on_each_pair's_order": {"agree": 9, "disagree": 0, "too_close_to_tell": 1}, "mean_difference": 0.662, "mean_absolute_difference_as_percent_of_the_mean_size": 6.8, "mean_absolute_difference_in_changes_between_members_as_percent_of_their_mean_size": 6.6}, "LDA against r²SCAN+rVV10": {"on_each_member's_sign": {"agree": 5, "disagree": 0}, "on_each_pair's_order": {"agree": 9, "disagree": 0, "too_close_to_tell": 1}, "mean_difference": 0.386, "mean_absolute_difference_as_percent_of_the_mean_size": 4.0, "mean_absolute_difference_in_changes_between_members_as_percent_of_their_mean_size": 4.9}, "HSE06 against r²SCAN+rVV10": {"on_each_member's_sign": {"agree": 5, "disagree": 0}, "on_each_pair's_order": {"agree": 9, "disagree": 0, "too_close_to_tell": 1}, "mean_difference": -0.054, "mean_absolute_difference_as_percent_of_the_mean_size": 0.6, "mean_absolute_difference_in_changes_between_members_as_percent_of_their_mean_size": 7.8}}}, {"quantity": "the wurtzite phase's e33, in C/m²", "methods_and_checks": ["DFT, for one domain at 0 K, from structures that the learned potential PET-MAD proposed. Each functional has its own relaxations. Against measurements, the constants e of stress-free cells in r²SCAN+rVV10 had errors of −13 to +24% (14 values) in AlN and its alloys."], "members": [{"member": "Be", "r²SCAN+rVV10": 1.5, "r²SCAN": 1.45, "PBEsol": 1.57, "LDA": 1.63, "HSE06": 1.52}, {"member": "Mg", "r²SCAN+rVV10": 1.54, "r²SCAN": 1.49, "PBEsol": 1.6, "LDA": 1.66, "HSE06": 1.55}, {"member": "Ca", "r²SCAN+rVV10": 1.55, "r²SCAN": 1.5, "PBEsol": 1.61, "LDA": 1.68, "HSE06": 1.56}, {"member": "Sr", "r²SCAN+rVV10": 1.55, "r²SCAN": 1.51, "PBEsol": 1.6, "LDA": 1.67, "HSE06": 1.55}, {"member": "Zn", "r²SCAN+rVV10": 1.49, "r²SCAN": 1.44, "PBEsol": 1.55, "LDA": 1.61, "HSE06": 1.51}], "agreement": {"margin": 0.015, "all methods": {"on_each_member's_sign": {"agree": 5, "disagree": 0}, "on_each_pair's_order": {"agree": 6, "disagree": 0, "too_close_to_tell": 4}}, "r²SCAN against r²SCAN+rVV10": {"on_each_member's_sign": {"agree": 5, "disagree": 0}, "on_each_pair's_order": {"agree": 6, "disagree": 0, "too_close_to_tell": 4}, "mean_difference": -0.048, "mean_absolute_difference_as_percent_of_the_mean_size": 3.1, "mean_absolute_difference_in_changes_between_members_as_percent_of_their_mean_size": 11.8}, "PBEsol against r²SCAN+rVV10": {"on_each_member's_sign": {"agree": 5, "disagree": 0}, "on_each_pair's_order": {"agree": 6, "disagree": 0, "too_close_to_tell": 4}, "mean_difference": 0.06, "mean_absolute_difference_as_percent_of_the_mean_size": 3.9, "mean_absolute_difference_in_changes_between_members_as_percent_of_their_mean_size": 23.5}, "LDA against r²SCAN+rVV10": {"on_each_member's_sign": {"agree": 5, "disagree": 0}, "on_each_pair's_order": {"agree": 6, "disagree": 0, "too_close_to_tell": 4}, "mean_difference": 0.124, "mean_absolute_difference_as_percent_of_the_mean_size": 8.1, "mean_absolute_difference_in_changes_between_members_as_percent_of_their_mean_size": 17.6}, "HSE06 against r²SCAN+rVV10": {"on_each_member's_sign": {"agree": 5, "disagree": 0}, "on_each_pair's_order": {"agree": 6, "disagree": 0, "too_close_to_tell": 4}, "mean_difference": 0.012, "mean_absolute_difference_as_percent_of_the_mean_size": 0.8, "mean_absolute_difference_in_changes_between_members_as_percent_of_their_mean_size": 29.4}}}, {"quantity": "the wurtzite phase's d33 with its plane clamped, in pm/V", "methods_and_checks": ["DFT, for one domain at 0 K, from structures that the learned potential PET-MAD proposed. Each functional has its own relaxations. Against measurements, the constants d of stress-free cells in r²SCAN+rVV10 had errors of −22 to +28% (9 values) in AlN and its alloys."], "members": [{"member": "Be", "r²SCAN+rVV10": 3.98, "r²SCAN": 3.86, "PBEsol": 4.53, "LDA": 4.5, "HSE06": 4.07}, {"member": "Mg", "r²SCAN+rVV10": 4.22, "r²SCAN": 4.1, "PBEsol": 4.77, "LDA": 4.72, "HSE06": 4.29}, {"member": "Ca", "r²SCAN+rVV10": 4.47, "r²SCAN": 4.34, "PBEsol": 5.03, "LDA": 5.0, "HSE06": 4.52}, {"member": "Sr", "r²SCAN+rVV10": 4.5, "r²SCAN": 4.38, "PBEsol": 5.01, "LDA": 4.99, "HSE06": 4.53}, {"member": "Zn", "r²SCAN+rVV10": 3.98, "r²SCAN": 3.86, "PBEsol": 4.5, "LDA": 4.45, "HSE06": 4.06}], "agreement": {"margin": 0.05, "all methods": {"on_each_member's_sign": {"agree": 5, "disagree": 0}, "on_each_pair's_order": {"agree": 8, "disagree": 0, "too_close_to_tell": 2}}, "r²SCAN against r²SCAN+rVV10": {"on_each_member's_sign": {"agree": 5, "disagree": 0}, "on_each_pair's_order": {"agree": 8, "disagree": 0, "too_close_to_tell": 2}, "mean_difference": -0.122, "mean_absolute_difference_as_percent_of_the_mean_size": 2.9, "mean_absolute_difference_in_changes_between_members_as_percent_of_their_mean_size": 1.3}, "PBEsol against r²SCAN+rVV10": {"on_each_member's_sign": {"agree": 5, "disagree": 0}, "on_each_pair's_order": {"agree": 8, "disagree": 0, "too_close_to_tell": 2}, "mean_difference": 0.538, "mean_absolute_difference_as_percent_of_the_mean_size": 12.7, "mean_absolute_difference_in_changes_between_members_as_percent_of_their_mean_size": 8.5}, "LDA against r²SCAN+rVV10": {"on_each_member's_sign": {"agree": 5, "disagree": 0}, "on_each_pair's_order": {"agree": 8, "disagree": 0, "too_close_to_tell": 2}, "mean_difference": 0.502, "mean_absolute_difference_as_percent_of_the_mean_size": 11.9, "mean_absolute_difference_in_changes_between_members_as_percent_of_their_mean_size": 9.8}, "HSE06 against r²SCAN+rVV10": {"on_each_member's_sign": {"agree": 5, "disagree": 0}, "on_each_pair's_order": {"agree": 8, "disagree": 0, "too_close_to_tell": 2}, "mean_difference": 0.064, "mean_absolute_difference_as_percent_of_the_mean_size": 1.5, "mean_absolute_difference_in_changes_between_members_as_percent_of_their_mean_size": 9.8}}}, {"quantity": "the wurtzite phase's thickness coupling kt², in %", "methods_and_checks": ["DFT, for one domain at 0 K, from structures that the learned potential PET-MAD proposed. Each functional has its own relaxations. Against measurements, the coupling of stress-free cells in r²SCAN+rVV10 had errors of −4 to +94% (7 values) in AlN and its alloys."], "members": [{"member": "Be", "r²SCAN+rVV10": 6.6, "r²SCAN": 6.2, "PBEsol": 7.3, "LDA": 7.7, "HSE06": 6.8}, {"member": "Mg", "r²SCAN+rVV10": 7.2, "r²SCAN": 6.8, "PBEsol": 7.9, "LDA": 8.3, "HSE06": 7.4}, {"member": "Ca", "r²SCAN+rVV10": 7.5, "r²SCAN": 7.0, "PBEsol": 8.1, "LDA": 8.6, "HSE06": 7.6}, {"member": "Sr", "r²SCAN+rVV10": 7.0, "r²SCAN": 6.6, "PBEsol": 7.5, "LDA": 8.0, "HSE06": 7.1}, {"member": "Zn", "r²SCAN+rVV10": 6.6, "r²SCAN": 6.2, "PBEsol": 7.2, "LDA": 7.6, "HSE06": 6.8}], "agreement": {"margin": 0.15, "all methods": {"on_each_member's_sign": {"agree": 5, "disagree": 0}, "on_each_pair's_order": {"agree": 9, "disagree": 0, "too_close_to_tell": 1}}, "r²SCAN against r²SCAN+rVV10": {"on_each_member's_sign": {"agree": 5, "disagree": 0}, "on_each_pair's_order": {"agree": 9, "disagree": 0, "too_close_to_tell": 1}, "mean_difference": -0.42, "mean_absolute_difference_as_percent_of_the_mean_size": 6.0, "mean_absolute_difference_in_changes_between_members_as_percent_of_their_mean_size": 8.3}, "PBEsol against r²SCAN+rVV10": {"on_each_member's_sign": {"agree": 5, "disagree": 0}, "on_each_pair's_order": {"agree": 9, "disagree": 0, "too_close_to_tell": 1}, "mean_difference": 0.62, "mean_absolute_difference_as_percent_of_the_mean_size": 8.9, "mean_absolute_difference_in_changes_between_members_as_percent_of_their_mean_size": 20.8}, "LDA against r²SCAN+rVV10": {"on_each_member's_sign": {"agree": 5, "disagree": 0}, "on_each_pair's_order": {"agree": 9, "disagree": 0, "too_close_to_tell": 1}, "mean_difference": 1.06, "mean_absolute_difference_as_percent_of_the_mean_size": 15.2, "mean_absolute_difference_in_changes_between_members_as_percent_of_their_mean_size": 12.5}, "HSE06 against r²SCAN+rVV10": {"on_each_member's_sign": {"agree": 5, "disagree": 0}, "on_each_pair's_order": {"agree": 9, "disagree": 0, "too_close_to_tell": 1}, "mean_difference": 0.16, "mean_absolute_difference_as_percent_of_the_mean_size": 2.3, "mean_absolute_difference_in_changes_between_members_as_percent_of_their_mean_size": 12.5}}}, {"quantity": "the wurtzite phase's C33, in GPa", "methods_and_checks": ["DFT, for one domain at 0 K, from structures that the learned potential PET-MAD proposed. Each functional has its own relaxations. Against measurements, the stiffness of stress-free cells in r²SCAN+rVV10 had errors of −16 to +14% (19 values) in AlN and its alloys."], "members": [{"member": "Be", "r²SCAN+rVV10": 376.0, "r²SCAN": 375.0, "PBEsol": 347.0, "LDA": 363.0, "HSE06": 373.0}, {"member": "Mg", "r²SCAN+rVV10": 364.0, "r²SCAN": 364.0, "PBEsol": 336.0, "LDA": 352.0, "HSE06": 362.0}, {"member": "Ca", "r²SCAN+rVV10": 347.0, "r²SCAN": 346.0, "PBEsol": 321.0, "LDA": 335.0, "HSE06": 345.0}, {"member": "Sr", "r²SCAN+rVV10": 345.0, "r²SCAN": 344.0, "PBEsol": 319.0, "LDA": 335.0, "HSE06": 343.0}, {"member": "Zn", "r²SCAN+rVV10": 374.0, "r²SCAN": 373.0, "PBEsol": 346.0, "LDA": 363.0, "HSE06": 370.0}], "agreement": {"margin": 1.5, "all methods": {"on_each_member's_sign": {"agree": 5, "disagree": 0}, "on_each_pair's_order": {"agree": 8, "disagree": 0, "too_close_to_tell": 2}}, "r²SCAN against r²SCAN+rVV10": {"on_each_member's_sign": {"agree": 5, "disagree": 0}, "on_each_pair's_order": {"agree": 10, "disagree": 0}, "mean_difference": -0.8, "mean_absolute_difference_as_percent_of_the_mean_size": 0.2, "mean_absolute_difference_in_changes_between_members_as_percent_of_their_mean_size": 2.2}, "PBEsol against r²SCAN+rVV10": {"on_each_member's_sign": {"agree": 5, "disagree": 0}, "on_each_pair's_order": {"agree": 9, "disagree": 0, "too_close_to_tell": 1}, "mean_difference": -27.4, "mean_absolute_difference_as_percent_of_the_mean_size": 7.6, "mean_absolute_difference_in_changes_between_members_as_percent_of_their_mean_size": 9.0}, "LDA against r²SCAN+rVV10": {"on_each_member's_sign": {"agree": 5, "disagree": 0}, "on_each_pair's_order": {"agree": 8, "disagree": 0, "too_close_to_tell": 2}, "mean_difference": -11.6, "mean_absolute_difference_as_percent_of_the_mean_size": 3.2, "mean_absolute_difference_in_changes_between_members_as_percent_of_their_mean_size": 7.9}, "HSE06 against r²SCAN+rVV10": {"on_each_member's_sign": {"agree": 5, "disagree": 0}, "on_each_pair's_order": {"agree": 10, "disagree": 0}, "mean_difference": -2.6, "mean_absolute_difference_as_percent_of_the_mean_size": 0.7, "mean_absolute_difference_in_changes_between_members_as_percent_of_their_mean_size": 5.6}}}]}